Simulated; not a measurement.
{"formula": "AgAu2Sn8", "space_group": "C2/m", "property": "orbital make-up of the electronic states", "method": {"name": "r²SCAN, with Löwdin's projections of the states", "program": "our DFT code", "known_error": "In our tests on 61 crystals, our DFT code and VASP agreed within 0.05 eV on a centre and 1 point on a share nine times in ten, but another choice of orbitals often changes a share by 10 to 60% of itself, and typically moves a centre by 0.1 eV, or by 0.3 for an early metal's d and 0.7 for a metal's p."}, "notes": ["Our DFT code projects the states on free atoms' orbitals, made orthogonal by Löwdin's method, and our own script averages over energy, so counts and shares are approximate.", "A shell's centre is the mean energy of the middle 80% of its filled states, over all its element's atoms, and its marks are the means around their 10% and 90% points. Its count includes its share of the bonds, so a formally empty shell has one too.", "Energies are from the Fermi level, and states are counted down to −12 eV, or −17 for Sn 5s and Sn 5p. A shell may have gaps between its marks, so its centre is a mean and needn't be a level. Weight in a distant band can pull a mark far out, and the centre too.", "Densities of states are of both spins, and are converged to about 5%, except beside narrow peaks and in dips. Those at the Fermi level are averaged over about 0.1 eV, so beside a steep edge they take in its tail.", "The rest of the states lies in shells that aren't named, such as most elements' outer s, or in no orbital, as between the atoms. Most metals' empty p shells aren't projected on, so their neighbours' counts and shares take in part of that weight.", "These states are calculated without spin–orbit coupling, which would split Au 5d and Sn 5p.", "The remaining notes are on the crystal's structure and ground state.", "r²SCAN puts grey tin, the reference for Sn, about 0.1 eV per atom too far below white tin, the metal (against the real difference in Mehl et al., arXiv:2010.07168). So a metal's formation energy can be about 0.1 eV too high for each Sn atom, as our fit to measured intermetallics also finds, with a wide scatter. That changes its energy above the hull only where elemental Sn is a competing phase."], "values": {"filled_shells": {"Ag 4d": {"electrons_per_atom": 9.8, "centre_eV": -5.38, "lower_mark_eV": -6.2, "upper_mark_eV": -4.3}, "Au 5d": {"electrons_per_atom": 9.6, "centre_eV": -5.15, "lower_mark_eV": -6.4, "upper_mark_eV": -3.8}, "Sn 5s": {"electrons_per_atom": 1.7, "centre_eV": -6.81, "lower_mark_eV": -9.9, "upper_mark_eV": -1.9}, "Sn 5p": {"electrons_per_atom": 2.4, "centre_eV": -3.41, "lower_mark_eV": -8.2, "upper_mark_eV": -0.6}}, "states_at_the_fermi_level_per_eV_per_atom": 0.42, "mean_states_per_eV_per_atom_in_ranges_from_the_fermi_level": {"−1.5 to 0 eV": 0.43, "−0.3 to 0 eV": 0.41, "0 to 0.3 eV": 0.42, "0 to 1.5 eV": 0.45}, "shares_at_the_fermi_level_percent": {"Sn 5p": 71, "Sn 5s": 15, "Au 5d": 4, "Ag 4d": 1, "the rest": 9}, "states_at_the_fermi_level_per_eV_per_atom_of_its_element": {"Ag 4d": 0.06, "Au 5d": 0.096, "Sn 5s": 0.087, "Sn 5p": 0.41}}, "structure": {"cell": {"a": 19.546, "b": 4.213, "c": 6.748, "beta": 97.66}, "sites": [["Ag", "2a", 0, 0, 0], ["Au", "4i", 0.3274, 0, 0.3366], ["Sn", "4i", 0.0918, 0, 0.4219], ["Sn", "4i", 0.1472, 0, 0.9749], ["Sn", "4i", 0.2757, 0, 0.7104], ["Sn", "4i", 0.467, 0, 0.2663]], "relaxed_in": "r²SCAN", "starting_structure": "a calculated one from the Alexandria database"}, "ground_state": {"method": "r²SCAN", "program": "our DFT code", "energy_above_hull_meV_per_atom": 135, "magnetic_order": "none"}, "notes_on_the_results": {"notes": ["Within 1.5 eV of the Fermi level the density of states, per eV and atom and averaged over about 0.1 eV, is highest (0.51) at −1.40 eV. Within 1.5 eV of the Fermi level it is lowest (0.39) at −0.85 eV."]}, "run_times": {"this_property": ["Our DFT code, r²SCAN single point with density of states (11 atoms, 486 k-points, 2,560-point k-mesh for the density of states): 88 s on 16 vCPUs (AMD EPYC)."]}}